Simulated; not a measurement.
{"material": "amorphous Sn₄₅Zn₃₆In₁₉ oxide", "family": "amorphous oxide semiconductors", "design": {"base": "Sn", "second": "In", "second_percent": 19, "third": "Zn", "third_percent": 36, "fourth": null, "fourth_percent": 0}, "nominal_atomic_percent": {"In": 7.47, "O": 60.71, "Sn": 17.68, "Zn": 14.15}, "method": "One cell of this glass, which learned potentials quenched from the melt and DFT then relaxed. One cell's values scatter about the glass's. Springs kept the hot anions from pairing. So fast a quench leaves more disorder than a real glass has, and the composition may really crystallise or unmix. VASP then calculated the cells in r²SCAN+rVV10 at one k-point, without spin. A cell counts as relaxed if no force is over 0.15 eV/Å. A learned potential proposes how the ions follow a strain or a field, and directions in which it slides are pinned. That can leave one cell's modulus a fifth too high. The moduli are Voigt's averages, an upper bound. Neighbours are counted within 1.32 times the cation's usual distance to its three nearest anions, and their means are over the cations. The mean bond length averages each kind of bond's median. The formation energy is from the elements' crystals and molecules, whose runs had their own cutoff and k-meshes, with no correction. The electrons' responses are plain r²SCAN's. The spectrum is of independent electrons on a finer mesh, with the empty bands raised by HSE06's shift. Tauc's line is fitted where α is 30,000 to 200,000 per cm, and no gap is given where it ends well below the cells' lowest transitions. The index is at 633 nm, from ε∞ in a finite field, with that spectrum's dispersion.", "check_against_measurements": {"summary": "Against measurements on dense films and bulk glasses of oxides and oxynitrides, this method's mean error, and its root-mean-square error in a change, were: density 1% low and 5% (45 cases); Young's modulus 18% low and 21% (29 cases); index 1% high and 3% (34 cases); dielectric constant κ 3% low and 37% (76 cases); Tauc gap 13% low and 23% (31 cases, and 1 with no value). Over amorphous materials of all sorts, they were 1% high and 2% for 50 bond lengths, and 1% high and 13% for 53 coordination numbers. No formation energy or thermal conductivity was compared.", "properties": {"density": {"bar": "met", "least_change_taken_as_resolved": "12%"}, "Young's modulus": {"bar": "missed, with an error in a change of 21% (23% among films), against a bar of 11% and 64% for predicting no change", "least_change_taken_as_resolved": "26%"}, "refractive index": {"bar": "missed, with an error in a change of 4.1% among films, against a bar of 3.5% and 19% for predicting no change", "least_change_taken_as_resolved": "7%"}, "dielectric constant κ": {"bar": "missed, with an error in a change of 37% (45% among films), against a bar of 15% and 90% for predicting no change", "least_change_taken_as_resolved": "57%"}, "mean bond length": {"bar": "missed, with an error in a change of 2.7% among films, against a bar of 2% and 22% for predicting no change", "least_change_taken_as_resolved": "4%"}, "mean coordination number": {"bar": "missed, with an error in a change of 13% (15% among films), against a bar of 10% and 69% for predicting no change", "least_change_taken_as_resolved": "17%"}}}, "atoms_in_the_cell": {"In": 8, "O": 60, "Sn": 17, "Zn": 14}, "density_g_per_cm3": 6.583, "youngs_modulus_gpa": 120.632, "mean_coordination": 5.487, "mean_bond_length_angstrom": 2.086, "formation_energy_ev_per_atom": -1.708, "bulk_modulus_gpa": 128.246, "shear_modulus_gpa": 44.904, "failures": [], "structure_from_the_learned_potential": {"cubic_cell_side_angstrom": 10.685, "positions_angstrom": {"In": [[7.875, 0.609, 3.195], [8.552, 5.516, 1.971], [0.409, 6.034, 7.07], [5.71, 5.21, 0.048], [3.416, 2.411, 10.443], [5.247, 6.254, 3.47], [4.852, 9.527, 3.941], [10.292, 8.854, 1.448]], "O": [[7.848, 1.455, 9.411], [1.182, 6.205, 9.065], [3.752, 6.39, 5.081], [3.74, 2.3, 5.198], [4.195, 5.711, 1.571], [10.203, 6.223, 5.153], [9.219, 8.452, 9.875], [2.259, 1.048, 7.266], [8.81, 1.868, 1.91], [3.462, 2.94, 1.769], [4.571, 4.253, 3.802], [4.548, 3.945, 9.612], [6.424, 7.581, 7.705], [1.629, 6.167, 1.19], [6.843, 5.347, 5.172], [9.976, 10.667, 0.361], [8.68, 1.598, 4.823], [10.098, 1.425, 8.001], [3.839, 7.977, 2.834], [9.142, 6.796, 7.576], [0.536, 9.729, 8.629], [1.235, 8.736, 3.342], [2.014, 4.535, 6.908], [4.61, 4.876, 7.042], [5.415, 1.957, 7.643], [9.031, 4.237, 3.584], [6.527, 9.806, 2.622], [0.793, 1.185, 2.904], [9.619, 7.278, 2.647], [6.921, 6.749, 2.493], [2.931, 8.988, 8.313], [9.442, 5.857, 0.004], [5.75, 8.044, 5.111], [9.307, 9.724, 3.168], [1.466, 8.668, 0.352], [5.303, 9.968, 7.692], [5.719, 1.522, 0.474], [3.941, 6.756, 9.722], [9.784, 2.982, 10.378], [3.162, 10.029, 5.382], [7.069, 4.239, 1.23], [6.496, 2.292, 3.539], [5.934, 0.108, 5.334], [6.513, 7.108, 10.334], [1.229, 7.874, 6.07], [7.287, 4.787, 9.005], [1.747, 1.073, 0.214], [0.843, 3.727, 1.305], [0.353, 2.843, 5.635], [6.45, 9.724, 10.023], [7.705, 3.141, 6.752], [10.302, 4.234, 8.107], [8.328, 8.31, 5.22], [3.943, 0.401, 2.826], [0.133, 10.212, 5.557], [8.168, 10.267, 7.465], [4.033, 9.156, 0.222], [1.874, 3.454, 9.305], [3.888, 0.704, 9.416], [1.878, 4.678, 4.003]], "Sn": [[6.825, 9.215, 6.414], [4.251, 0.772, 6.504], [1.638, 9.737, 6.834], [10.673, 1.787, 1.136], [8.142, 6.693, 9.266], [0.302, 4.612, 10.142], [7.631, 3.464, 4.769], [4.551, 2.274, 3.295], [3.146, 7.437, 0.914], [2.351, 10.151, 9.872], [5.944, 0.793, 9.2], [0.942, 2.717, 7.539], [9.307, 10.514, 9.159], [10.3, 8.412, 4.579], [2.465, 4.626, 2.127], [5.155, 8.343, 9.204], [3.371, 4.403, 5.446]], "Zn": [[2.08, 10.539, 3.292], [5.505, 10.295, 1.055], [3.207, 5.118, 8.638], [10.63, 1.269, 4.619], [0.392, 7.882, 9.454], [7.518, 2.476, 0.638], [7.771, 8.29, 3.147], [0.027, 4.392, 4.483], [5.434, 6.474, 6.346], [6.027, 3.819, 7.81], [8.336, 6.369, 5.825], [2.479, 7.62, 4.397], [8.597, 1.347, 6.717], [8.649, 3.288, 8.715]]}}, "structure_relaxed_by_dft": {"cubic_cell_side_angstrom": 10.667, "positions_angstrom": {"In": [[7.867, 0.592, 3.21], [8.543, 5.503, 1.957], [0.41, 6.017, 7.047], [5.696, 5.222, 0.066], [3.429, 2.404, 10.436], [5.247, 6.236, 3.469], [4.837, 9.512, 3.945], [10.199, 8.813, 1.377]], "O": [[7.828, 1.461, 9.404], [1.197, 6.192, 9.038], [3.749, 6.374, 5.079], [3.744, 2.28, 5.194], [4.162, 5.696, 1.588], [10.187, 6.219, 5.126], [9.209, 8.452, 9.881], [2.252, 1.041, 7.248], [8.779, 1.842, 1.9], [3.419, 2.929, 1.787], [4.609, 4.233, 3.827], [4.534, 3.956, 9.616], [6.418, 7.573, 7.701], [1.609, 6.132, 1.115], [6.833, 5.346, 5.14], [9.973, 10.662, 0.347], [8.678, 1.601, 4.821], [10.087, 1.42, 7.983], [3.844, 7.972, 2.821], [9.138, 6.814, 7.561], [0.554, 9.713, 8.612], [1.257, 8.7, 3.332], [2.017, 4.527, 6.905], [4.607, 4.869, 7.041], [5.403, 1.966, 7.638], [9.014, 4.222, 3.565], [6.507, 9.784, 2.627], [0.791, 1.2, 2.907], [9.615, 7.245, 2.619], [6.898, 6.733, 2.455], [2.954, 8.958, 8.319], [9.423, 5.862, 10.654], [5.759, 8.025, 5.091], [9.296, 9.694, 3.137], [1.447, 8.655, 0.361], [5.309, 9.954, 7.67], [5.666, 1.531, 0.476], [3.925, 6.749, 9.722], [9.765, 2.983, 10.356], [3.199, 9.97, 5.414], [7.047, 4.229, 1.234], [6.485, 2.272, 3.52], [5.95, 0.117, 5.317], [6.489, 7.118, 10.321], [1.248, 7.841, 6.085], [7.274, 4.798, 8.999], [1.755, 1.068, 0.25], [0.789, 3.736, 1.34], [0.389, 2.834, 5.62], [6.427, 9.71, 10.011], [7.687, 3.158, 6.738], [10.282, 4.235, 8.083], [8.326, 8.311, 5.206], [3.929, 0.391, 2.812], [0.144, 10.171, 5.549], [8.168, 10.243, 7.456], [4.009, 9.154, 0.238], [1.861, 3.433, 9.315], [3.865, 0.703, 9.371], [1.889, 4.667, 4.001]], "Sn": [[6.825, 9.2, 6.398], [4.25, 0.767, 6.508], [1.654, 9.704, 6.825], [10.645, 1.791, 1.141], [8.115, 6.701, 9.243], [0.304, 4.618, 10.131], [7.609, 3.458, 4.748], [4.539, 2.268, 3.287], [3.125, 7.429, 0.922], [2.342, 10.134, 9.872], [5.929, 0.795, 9.19], [0.947, 2.712, 7.535], [9.305, 10.512, 9.136], [10.293, 8.388, 4.547], [2.428, 4.62, 2.118], [5.116, 8.344, 9.183], [3.379, 4.388, 5.448]], "Zn": [[2.06, 10.496, 3.163], [5.481, 10.277, 1.072], [3.193, 5.122, 8.63], [10.634, 1.246, 4.637], [0.406, 7.863, 9.416], [7.493, 2.472, 0.634], [7.744, 8.261, 3.145], [0.03, 4.369, 4.457], [5.423, 6.471, 6.341], [6.018, 3.823, 7.813], [8.324, 6.363, 5.804], [2.498, 7.629, 4.422], [8.564, 1.357, 6.713], [8.622, 3.301, 8.706]]}}, "run_times": ["melt and quench on the learned potential PET-MAD-S 1.6 (with VASP's single points, to correct its pressure), 6 runs (97 to 104 atoms): 2,826 to 5,898 s each on 16 vCPUs (AMD EPYC, Intel Xeon).", "r²SCAN+rVV10 relaxation in VASP, 6 runs (97 to 104 atoms): 802 to 3,509 s each on 16 vCPUs (AMD EPYC, Intel Xeon).", "r²SCAN response to a field in VASP, 4 runs (97 to 104 atoms): 1,619 to 5,324 s each on 16 vCPUs (AMD EPYC).", "r²SCAN+rVV10 force constants in VASP, 4 runs (97 to 104 atoms): 1,314 to 2,180 s each on 16 vCPUs (AMD EPYC).", "r²SCAN+rVV10 elastic constants in VASP, 6 runs (97 to 104 atoms): 2,183 to 3,220 s each on 16 vCPUs (AMD EPYC, Intel Xeon).", "HSE06 levels in VASP, 4 runs (97 to 104 atoms): 374 to 796 s each on 16 vCPUs (AMD EPYC).", "r²SCAN optical spectrum in VASP, 4 runs (97 to 104 atoms): 1,719 to 2,829 s each on 16 vCPUs (AMD EPYC)."]}